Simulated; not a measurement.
{"formula": "Sc2PuCl6", "space_group": "C2/m", "property": "magnetic ground state among collinear orders", "method": {"name": "r²SCAN+rVV10", "program": "dft", "known_error": "On compounds of Ce, Yb and the actinides in our tests, it told rightly whether a magnet has a net moment or is an antiferromagnet in 29 of 41, and gave moments to 30 of 43 that have no magnetic order."}, "notes": ["The moments are spins alone, and a site's is that within a sphere whose radius is about 0.4 of its atom's shortest bond.", "The values with spin–orbit coupling rest on a further run, with no atom moved and the spins started along c. All the others leave it out. A small change in an actinide's spin doesn't show that the coupling matters little.", "A partly filled 5f shell has several states in r²SCAN, and a calculation can end in one that is up to 0.1 eV per atom above the lowest, with another gap and another ranking of the magnetic orders.", "The moments on plutonium are the spins alone, without the orbital moment, which opposes the spin and is usually as large or larger. The real moments on plutonium, and their order, may be quite different, or they may vanish. With five 5f electrons plutonium's real moment is about 1 μB at most, and with six it is zero, so a larger spin here doesn't mean a larger real moment.", "r²SCAN puts the filled 5f levels of plutonium too high and the empty ones too low, so the real gap may be much wider than r²SCAN's, as it was by 1.5 to 2 eV in our tests of three dioxides."], "caution": "Some of these results are doubtful; see the notes after them.", "structure": {"cell": {"a": 14.366, "b": 3.59, "c": 9.028, "beta": 110.57}, "sites": [["Sc", "4i", 0.3465, 0, 0.6909], ["Pu", "2a", 0, 0, 0], ["Cl", "4i", 0.0293, 0, 0.3275], ["Cl", "4i", 0.2921, 0, 0.3745], ["Cl", "4i", 0.3439, 0, 0.97]], "relaxed_in": "r²SCAN+rVV10", "starting_structure": "a calculated one from the Alexandria database"}, "values": {"magnetic_order": "antiferromagnetic", "kind_of_order_is_decided_in_this_method": true, "net_moment_μB_per_formula_unit": 0.0, "site_moments_μB": {"Sc": [0.47, -0.47], "Pu": [5.17, -5.17]}, "with_spin_orbit": {"sizes_of_spin_moments_μB": {"Sc": 0.48, "Pu": 4.99}}, "without_it_on_the_same_k_points": {"sizes_of_spin_moments_μB": {"Sc": 0.47, "Pu": 5.17}}, "list_of_orders": [{"order": "the ground state's order (spins opposed in none of the Pu–Sc pairs at 3.40 Å, all of the Sc–Sc pairs at 4.02 Å and all at 6.48 Å)", "energy_meV_per_magnetic_atom": -1.4}, {"order": "spins opposed in none of the Pu–Sc pairs at 3.40 Å, all of the Sc–Sc pairs at 4.02 Å and 2/3 at 6.48 Å", "energy_meV_per_magnetic_atom": -1.1}, {"order": "spins opposed in none of the Pu–Sc pairs at 3.40 Å, half of the Sc–Sc pairs at 4.02 Å and 2/3 at 6.48 Å", "energy_meV_per_magnetic_atom": -0.5}, {"order": "parallel spins", "energy_meV_per_magnetic_atom": 0}]}, "ground_state": {"method": "r²SCAN+rVV10", "program": "dft", "energy_above_hull_meV_per_atom": 58}, "notes_on_the_results": {"notes": ["By their coarse meshes of k-points, the list's energies can be several meV off.", "Spins are parallel out to 3.59 Å, and opposed in all of the Sc–Sc pairs at 4.01 Å and in none at 5.77 Å. The spins form (001) layers 2.6 to 3.2 Å apart, three up and three down.", "This is the lowest state found from 19 collinear starts. The list's distances and energies, per Sc or Pu atom, are from rougher runs with fewer k-points, on the structure relaxed from parallel spins. With the two compared states relaxed and with the full k-points, this state lies 1.5 meV per Sc or Pu atom below parallel spins. The list leaves out further states, from +0.4 up."]}}